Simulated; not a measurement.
{"material": "amorphous Ca₂Sc₂O₅ on SiGe", "family": "amorphous insulators on silicon, germanium and other cubic channels", "design": {"channel": "SiGe", "host": "Ca", "guest": "Sc", "share": 0.5, "nitrogen": 0}, "what": "one periodic stack of amorphous Ca₂Sc₂O₅ and SiGe(001), with two interfaces", "formula": "Ca28Sc28Ge44O86Si44", "method": "A stack is periodic, with two abrupt interfaces on SiGe(001), and has no native oxide, interlayer, hydrogen or fixed charge. The insulator has just enough extra anions to take the electrons of the faces' cut bonds. The channel is an unstrained, ordered cell of eight atoms, and not a random alloy. The insulator was melted and quenched between the faces by the learned potential PET-MAD, with every mass set to 25 u, under restraints that keep the channel whole, its back bonds free of anions, the anions apart and the film unpolarised. Then r²SCAN relaxed it for up to about eight steps at one k-point, with the channel's inner planes held, and lined up the two sides by the potentials at their atoms. The insulator's edges are medians over 6 cells of the glass alone, which PET-MAD quenched and r²SCAN relaxed. They are from PBE0 with 1/ε∞ of exact exchange, in one snapshot of PET-MAD's zero-point and 300 K vibrations. The channel's edges are HSE06's at r²SCAN's lattice, with the valence edge raised as spin–orbit coupling raises r²SCAN's. The code is our DFT code, but for the channel's lattice and spin–orbit shift and the glass's ε∞, which are VASP's.", "check_against_measurements": {"summary": "This method failed its check, against internal photoemission from one group on 12 channels and photoemission from seven groups on silicon. Between channels, a change in the insulator's conduction edge over the channel's valence edge was 0.68 eV off (root mean square), where 0.5 was allowed and predicting no change gives 0.70. A change of insulator was 0.69 eV off for electrons, against 0.64, and 0.87 for holes, against 0.92. Without silica, both were about twice as far off as predicting no change. Against internal photoemission, the conduction edges of insulators other than silica lay 0.5 eV too low on silicon, on average, and 0.5 eV too high on germanium. Barriers for holes were 0.7 eV too high on average, and Al₂O₃'s and HfO₂'s on silicon 0.9 to 2.3 eV too high. Nine of the alloy channels weren't compared, SiGe among them. The channel's gap, which the barrier for electrons subtracts, is unchecked, as are the density, the permittivity and the bonds.", "properties": {}}, "caveats": ["The potential feels no long-range field, and it sets where the ions near the interface end up, and so the interface's dipole. Melting eight pairs again in r²SCAN moved their mean barriers by up to 0.7 eV, and the standard errors leave that out.", "A stack has a gap if r²SCAN gives it over 0.3 eV at its one k-point. The others are averaged in, and the mean is unsound if they are the majority.", "By our own rule, a cell is partly crystallised if its cations' strongest Bragg peak is over half a perfect crystal's. Glassy ones have 0.15 to 0.4 of it, and some lie between.", "The hybrid's gaps of these glasses can miss those of real films by about 2 eV either way. Silica's is 9.9 eV against a measured 8.9 (Afanas'ev and Stesmans, 2000)."], "this_stack": {"electron_barrier_ev": 2.074, "hole_barrier_ev": 2.696, "r2scan_gap_at_one_k_point_ev": 1.055}, "mean_of_all_stacks": {"electron_barrier_ev": 2.168, "hole_barrier_ev": 2.602, "percent_with_a_gap": 100.0}, "partly_crystallised": false, "strongest_bragg_peak_of_the_cations": 0.209, "mean_atom_of_the_channel_faces": {"bonds_to_insulator_anions": 2.0, "bonds_to_insulator_cations": 0.0, "bonds_along_the_face": 0.0, "share_with_under_four_bonds": 0.0}, "largest_force_left_ev_angstrom": 0.075, "quench_ps": 13.8, "structure_from_learned_potential": {"lattice_angstrom": [[11.106, 0.0, 0.0], [0.0, 11.106, 0.0], [0.0, 0.0, 33.372]], "sites_fractional": [["Si", 0.9901, 0.9848, 0.4144], ["Ge", 0.2651, 0.2802, 0.4155], ["Si", 0.037, 0.5167, 0.4192], ["Ge", 0.2304, 0.7474, 0.4236], ["Si", 0.5284, 0.0259, 0.4158], ["Ge", 0.7396, 0.2376, 0.4192], ["Si", 0.4946, 0.4811, 0.4215], ["Ge", 0.7827, 0.7734, 0.4163], ["Si", 0.1273, 0.3852, 0.3726], ["Ge", 0.3836, 0.1298, 0.3752], ["Si", 0.1232, 0.8731, 0.3741], ["Ge", 0.3898, 0.6342, 0.3817], ["Si", 0.6233, 0.3758, 0.3766], ["Ge", 0.8826, 0.129, 0.3756], ["Si", 0.6303, 0.8804, 0.376], ["Ge", 0.8921, 0.6239, 0.3771], ["Si", 0.0061, 0.253, 0.3336], ["Ge", 0.2499, 0.0028, 0.3341], ["Si", 0.0048, 0.7489, 0.3324], ["Ge", 0.2573, 0.5123, 0.3344], ["Si", 0.5058, 0.2535, 0.3329], ["Ge", 0.7509, 0.0053, 0.3332], ["Si", 0.5071, 0.7537, 0.3353], ["Ge", 0.7512, 0.5032, 0.3356], ["Si", 0.1223, 0.125, 0.2912], ["Ge", 0.3778, 0.375, 0.2912], ["Si", 0.1223, 0.625, 0.2912], ["Ge", 0.3778, 0.875, 0.2912], ["Si", 0.6223, 0.125, 0.2912], ["Ge", 0.8778, 0.375, 0.2912], ["Si", 0.6223, 0.625, 0.2912], ["Ge", 0.8778, 0.875, 0.2912], ["Si", 0.0027, 0.0, 0.2496], ["Ge", 0.2472, 0.25, 0.2496], ["Si", 0.0027, 0.5, 0.2496], ["Ge", 0.2472, 0.75, 0.2496], ["Si", 0.5027, 0.0, 0.2496], ["Ge", 0.7472, 0.25, 0.2496], ["Si", 0.5027, 0.5, 0.2496], ["Ge", 0.7472, 0.75, 0.2496], ["Si", 0.1223, 0.375, 0.208], ["Ge", 0.3778, 0.125, 0.208], ["Si", 0.1223, 0.875, 0.208], ["Ge", 0.3778, 0.625, 0.208], ["Si", 0.6223, 0.375, 0.208], ["Ge", 0.8778, 0.125, 0.208], ["Si", 0.6223, 0.875, 0.208], ["Ge", 0.8778, 0.625, 0.208], ["Si", 0.0027, 0.25, 0.1664], ["Ge", 0.2472, 0.0, 0.1664], ["Si", 0.0027, 0.75, 0.1664], ["Ge", 0.2472, 0.5, 0.1664], ["Si", 0.5027, 0.25, 0.1664], ["Ge", 0.7472, 0.0, 0.1664], ["Si", 0.5027, 0.75, 0.1664], ["Ge", 0.7472, 0.5, 0.1664], ["Si", 0.1223, 0.125, 0.1248], ["Ge", 0.3778, 0.375, 0.1248], ["Si", 0.1223, 0.625, 0.1248], ["Ge", 0.3778, 0.875, 0.1248], ["Si", 0.6223, 0.125, 0.1248], ["Ge", 0.8778, 0.375, 0.1248], ["Si", 0.6223, 0.625, 0.1248], ["Ge", 0.8778, 0.875, 0.1248], ["Si", 0.0022, 0.0014, 0.0839], ["Ge", 0.248, 0.249, 0.0806], ["Si", 0.0087, 0.4952, 0.0807], ["Ge", 0.2483, 0.7486, 0.0821], ["Si", 0.5009, 0.0036, 0.0824], ["Ge", 0.7481, 0.2495, 0.0813], ["Si", 0.5041, 0.5008, 0.0843], ["Ge", 0.756, 0.7425, 0.0842], ["Si", 0.1311, 0.3777, 0.035], ["Ge", 0.3796, 0.1256, 0.0374], ["Si", 0.1143, 0.8716, 0.0425], ["Ge", 0.3937, 0.6337, 0.0422], ["Si", 0.6148, 0.3741, 0.0415], ["Ge", 0.8906, 0.1313, 0.0402], ["Si", 0.6353, 0.879, 0.047], ["Ge", 0.8852, 0.6196, 0.0397], ["Si", 0.0315, 0.2266, 0.9943], ["Ge", 0.226, 0.0048, 0.9996], ["Si", 0.9836, 0.7652, 0.998], ["Ge", 0.2899, 0.4986, 0.9964], ["Si", 0.4823, 0.2732, 0.9964], ["Ge", 0.7734, 0.9824, 0.0034], ["Si", 0.5445, 0.7445, 0.0043], ["Ge", 0.7305, 0.5123, 0.0006], ["O", 0.7443, 0.7771, 0.5598], ["Ca", 0.2732, 0.4715, 0.49], ["Sc", 0.8684, 0.6685, 0.5786], ["Ca", 0.6609, 0.9846, 0.6869], ["O", 0.1621, 0.8279, 0.5644], ["O", 0.0346, 0.0838, 0.7829], ["O", 0.2687, 0.5067, 0.7211], ["O", 0.105, 0.3888, 0.879], ["Ca", 0.0129, 0.4267, 0.7457], ["Ca", 0.9792, 0.2171, 0.487], ["O", 0.9919, 0.4414, 0.4578], ["O", 0.6443, 0.9949, 0.5595], ["O", 0.6499, 0.346, 0.6682], ["O", 0.7398, 0.0964, 0.6312], ["Sc", 0.7203, 0.2072, 0.8409], ["Ca", 0.1371, 0.8171, 0.6471], ["O", 0.0312, 0.553, 0.7983], ["O", 0.4004, 0.8527, 0.5936], ["O", 0.1684, 0.6877, 0.8596], ["Sc", 0.6188, 0.1531, 0.5871], ["O", 0.9925, 0.6744, 0.5305], ["O", 0.5553, 0.2023, 0.9628], ["Sc", 0.8633, 0.1697, 0.7572], ["O", 0.4916, 0.3307, 0.7359], ["Sc", 0.185, 0.1596, 0.8022], ["O", 0.8617, 0.3823, 0.7006], ["Ca", 0.3617, 0.7242, 0.8316], ["O", 0.6957, 0.7114, 0.8991], ["O", 0.4941, 0.8249, 0.9673], ["Ca", 0.7496, 0.2372, 0.9345], ["O", 0.9991, 0.016, 0.5437], ["O", 0.9737, 0.8856, 0.8675], ["Ca", 0.2081, 0.4848, 0.8269], ["O", 0.3468, 0.8311, 0.6729], ["Sc", 0.5225, 0.1645, 0.7562], ["O", 0.5956, 0.8398, 0.6404], ["Ca", 0.9617, 0.9313, 0.7339], ["O", 0.7621, 0.455, 0.9524], ["O", 0.9932, 0.5363, 0.5962], ["O", 0.6644, 0.5323, 0.7577], ["O", 0.9716, 0.786, 0.7828], ["Sc", 0.5844, 0.8298, 0.5785], ["O", 0.3139, 0.018, 0.5305], ["O", 0.7828, 0.2728, 0.4681], ["O", 0.21, 0.2479, 0.4643], ["O", 0.3346, 0.1411, 0.7703], ["Ca", 0.0171, 0.8557, 0.5001], ["Sc", 0.5131, 0.0102, 0.5142], ["O", 0.3996, 0.534, 0.8103], ["O", 0.6304, 0.6367, 0.9885], ["O", 0.6489, 0.337, 0.5808], ["Sc", 0.345, 0.7697, 0.9408], ["O", 0.8526, 0.3293, 0.78], ["O", 0.5812, 0.2384, 0.8058], ["O", 0.412, 0.4091, 0.6242], ["O", 0.1394, 0.1022, 0.8607], ["Ca", 0.1697, 0.91, 0.8889], ["Sc", 0.0607, 0.2325, 0.8982], ["Ca", 0.3599, 0.2347, 0.5624], ["O", 0.136, 0.4649, 0.5396], ["O", 0.5236, 0.595, 0.6756], ["O", 0.385, 0.3734, 0.9801], ["O", 0.656, 0.1291, 0.8864], ["Ca", 0.5762, 0.4404, 0.8134], ["Sc", 0.3891, 0.5297, 0.5751], ["O", 0.1406, 0.6108, 0.4376], ["Sc", 0.3091, 0.3346, 0.7424], ["Ca", 0.7629, 0.7341, 0.6595], ["Ca", 0.8432, 0.9586, 0.5851], ["Ca", 0.1392, 0.6927, 0.7447], ["Ca", 0.2556, 0.0395, 0.4653], ["O", 0.9006, 0.8813, 0.4329], ["O", 0.8035, 0.0759, 0.8056], ["O", 0.3769, 0.3935, 0.432], ["Ca", 0.9228, 0.4151, 0.8384], ["O", 0.5316, 0.6248, 0.5911], ["O", 0.4611, 0.1283, 0.6132], ["O", 0.9094, 0.3095, 0.6225], ["O", 0.976, 0.599, 0.7035], ["O", 0.3646, 0.8364, 0.889], ["O", 0.3329, 0.7646, 0.7679], ["Ca", 0.64, 0.6597, 0.5084], ["O", 0.9685, 0.2665, 0.9526], ["O", 0.9234, 0.7935, 0.6195], ["O", 0.789, 0.5283, 0.5365], ["O", 0.1696, 0.3273, 0.7836], ["O", 0.6302, 0.1202, 0.431], ["O", 0.0245, 0.7232, 0.9543], ["Ca", 0.3135, 0.9313, 0.7309], ["Ca", 0.4705, 0.2442, 0.6685], ["Ca", 0.8304, 0.6728, 0.7507], ["O", 0.2718, 0.5927, 0.9528], ["O", 0.1297, 0.1246, 0.9785], ["O", 0.5046, 0.8243, 0.5218], ["Ca", 0.6041, 0.3527, 0.5092], ["O", 0.1278, 0.8649, 0.711], ["O", 0.2776, 0.2788, 0.6885], ["Sc", 0.4412, 0.7181, 0.6414], ["O", 0.1644, 0.2067, 0.5837], ["Sc", 0.3251, 0.8184, 0.5352], ["O", 0.7009, 0.1763, 0.7268], ["O", 0.4558, 0.9884, 0.4557], ["Sc", 0.5934, 0.4831, 0.634], ["O", 0.7375, 0.0152, 0.9533], ["O", 0.7238, 0.4044, 0.8619], ["O", 0.9405, 0.1335, 0.6997], ["O", 0.9111, 0.2032, 0.8684], ["O", 0.1093, 0.3984, 0.6476], ["O", 0.8756, 0.862, 0.9883], ["O", 0.9352, 0.3348, 0.5413], ["O", 0.7514, 0.7232, 0.4631], ["Sc", 0.9525, 0.0412, 0.8363], ["Sc", 0.3843, 0.9758, 0.6378], ["Sc", 0.14, 0.6386, 0.567], ["O", 0.53, 0.178, 0.53], ["Sc", 0.2685, 0.4612, 0.661], ["O", 0.2048, 0.0081, 0.6305], ["Ca", 0.1193, 0.1829, 0.6588], ["O", 0.5546, 0.5151, 0.4634], ["O", 0.2993, 0.6391, 0.5351], ["O", 0.0513, 0.0413, 0.4542], ["Ca", 0.4482, 0.6048, 0.7425], ["Sc", 0.1593, 0.0212, 0.57], ["O", 0.4126, 0.4094, 0.5332], ["O", 0.2474, 0.9196, 0.9549], ["Sc", 0.0671, 0.3567, 0.5846], ["O", 0.7746, 0.5464, 0.6258], ["Ca", 0.55, 0.0191, 0.9273], ["Ca", 0.8364, 0.8361, 0.9173], ["Sc", 0.0036, 0.7093, 0.8351], ["Sc", 0.6947, 0.3797, 0.7277], ["Sc", 0.9586, 0.5002, 0.5139], ["Ca", 0.0916, 0.5719, 0.9152], ["O", 0.4734, 0.0545, 0.7017], ["O", 0.2653, 0.6128, 0.6202], ["O", 0.2261, 0.8263, 0.4708], ["O", 0.783, 0.8384, 0.7146], ["Sc", 0.8138, 0.2277, 0.6661], ["Sc", 0.8084, 0.4044, 0.5813], ["Sc", 0.9443, 0.4872, 0.6567], ["Sc", 0.754, 0.5528, 0.8992], ["O", 0.9182, 0.595, 0.8764]]}, "structure_after_r2scan": {"lattice_angstrom": [[11.106, 0.0, 0.0], [0.0, 11.106, 0.0], [0.0, 0.0, 33.372]], "sites_fractional": [["Si", 0.9803, 0.9837, 0.4146], ["Ge", 0.2619, 0.2724, 0.4127], ["Si", 0.0247, 0.5139, 0.4159], ["Ge", 0.2222, 0.7378, 0.4192], ["Si", 0.5184, 0.0236, 0.4164], ["Ge", 0.7285, 0.2377, 0.4195], ["Si", 0.4816, 0.4756, 0.4194], ["Ge", 0.7708, 0.7696, 0.4157], ["Si", 0.1216, 0.3794, 0.3719], ["Ge", 0.3805, 0.1266, 0.3738], ["Si", 0.1167, 0.8733, 0.3739], ["Ge", 0.384, 0.6319, 0.3803], ["Si", 0.6162, 0.3734, 0.3761], ["Ge", 0.8765, 0.1311, 0.3764], ["Si", 0.6205, 0.8778, 0.3768], ["Ge", 0.8818, 0.6241, 0.3758], ["Si", 0.0017, 0.2498, 0.3328], ["Ge", 0.2468, 0.9993, 0.3335], ["Si", 0.0004, 0.7477, 0.3319], ["Ge", 0.2533, 0.5076, 0.334], ["Si", 0.5033, 0.2506, 0.332], ["Ge", 0.7474, 0.0022, 0.334], ["Si", 0.5033, 0.7514, 0.3345], ["Ge", 0.7464, 0.499, 0.3346], ["Si", 0.1223, 0.125, 0.2912], ["Ge", 0.3778, 0.375, 0.2912], ["Si", 0.1223, 0.625, 0.2912], ["Ge", 0.3778, 0.875, 0.2912], ["Si", 0.6223, 0.125, 0.2912], ["Ge", 0.8778, 0.375, 0.2912], ["Si", 0.6223, 0.625, 0.2912], ["Ge", 0.8778, 0.875, 0.2912], ["Si", 0.0027, 0.0, 0.2496], ["Ge", 0.2472, 0.25, 0.2496], ["Si", 0.0027, 0.5, 0.2496], ["Ge", 0.2472, 0.75, 0.2496], ["Si", 0.5027, 0.0, 0.2496], ["Ge", 0.7472, 0.25, 0.2496], ["Si", 0.5027, 0.5, 0.2496], ["Ge", 0.7472, 0.75, 0.2496], ["Si", 0.1223, 0.375, 0.208], ["Ge", 0.3778, 0.125, 0.208], ["Si", 0.1223, 0.875, 0.208], ["Ge", 0.3778, 0.625, 0.208], ["Si", 0.6223, 0.375, 0.208], ["Ge", 0.8778, 0.125, 0.208], ["Si", 0.6223, 0.875, 0.208], ["Ge", 0.8778, 0.625, 0.208], ["Si", 0.0027, 0.25, 0.1664], ["Ge", 0.2472, 0.0, 0.1664], ["Si", 0.0027, 0.75, 0.1664], ["Ge", 0.2472, 0.5, 0.1664], ["Si", 0.5027, 0.25, 0.1664], ["Ge", 0.7472, 0.0, 0.1664], ["Si", 0.5027, 0.75, 0.1664], ["Ge", 0.7472, 0.5, 0.1664], ["Si", 0.1223, 0.125, 0.1248], ["Ge", 0.3778, 0.375, 0.1248], ["Si", 0.1223, 0.625, 0.1248], ["Ge", 0.3778, 0.875, 0.1248], ["Si", 0.6223, 0.125, 0.1248], ["Ge", 0.8778, 0.375, 0.1248], ["Si", 0.6223, 0.625, 0.1248], ["Ge", 0.8778, 0.875, 0.1248], ["Si", 0.9999, 0.0019, 0.0841], ["Ge", 0.245, 0.2493, 0.0819], ["Si", 0.0051, 0.498, 0.0803], ["Ge", 0.2471, 0.7496, 0.0821], ["Si", 0.5023, 0.0009, 0.0825], ["Ge", 0.7467, 0.2488, 0.0819], ["Si", 0.5013, 0.5025, 0.0849], ["Ge", 0.7572, 0.7409, 0.0827], ["Si", 0.122, 0.372, 0.0365], ["Ge", 0.3778, 0.1263, 0.0399], ["Si", 0.1144, 0.8762, 0.0423], ["Ge", 0.386, 0.6282, 0.0414], ["Si", 0.6136, 0.3759, 0.0432], ["Ge", 0.8809, 0.1234, 0.0396], ["Si", 0.6277, 0.8688, 0.0449], ["Ge", 0.8888, 0.6221, 0.0351], ["Si", 0.0192, 0.2229, 0.9956], ["Ge", 0.2254, 0.0133, 0.0007], ["Si", 0.9937, 0.7759, 0.994], ["Ge", 0.2765, 0.4868, 0.9988], ["Si", 0.4781, 0.2751, 0.0001], ["Ge", 0.7696, 0.9679, 0.0019], ["Si", 0.533, 0.7352, 0.0013], ["Ge", 0.725, 0.5096, 0.0005], ["O", 0.7015, 0.7501, 0.5565], ["Ca", 0.2224, 0.4396, 0.4875], ["Sc", 0.8147, 0.6306, 0.5779], ["Ca", 0.6042, 0.9435, 0.6872], ["O", 0.1065, 0.8002, 0.5536], ["O", 0.9837, 0.0542, 0.7846], ["O", 0.2084, 0.4701, 0.7219], ["O", 0.0677, 0.3659, 0.877], ["Ca", 0.9595, 0.3967, 0.7452], ["Ca", 0.9086, 0.151, 0.4992], ["O", 0.9753, 0.4464, 0.4551], ["O", 0.5882, 0.9605, 0.5636], ["O", 0.5928, 0.314, 0.6694], ["O", 0.6837, 0.0645, 0.6342], ["Sc", 0.6731, 0.1835, 0.8436], ["Ca", 0.0759, 0.7793, 0.6474], ["O", 0.9688, 0.5272, 0.7962], ["O", 0.35, 0.8113, 0.5898], ["O", 0.1194, 0.6468, 0.8537], ["Sc", 0.5658, 0.1225, 0.5897], ["O", 0.9358, 0.6324, 0.5291], ["O", 0.5463, 0.2037, 0.9655], ["Sc", 0.8129, 0.1411, 0.7598], ["O", 0.4355, 0.299, 0.7365], ["Sc", 0.1343, 0.1307, 0.8037], ["O", 0.8062, 0.3553, 0.701], ["Ca", 0.3097, 0.6977, 0.8322], ["O", 0.655, 0.6866, 0.8912], ["O", 0.4708, 0.8052, 0.9642], ["Ca", 0.7276, 0.2218, 0.9337], ["O", 0.9278, 0.9859, 0.5415], ["O", 0.9244, 0.8605, 0.8697], ["Ca", 0.1574, 0.459, 0.823], ["O", 0.2985, 0.8141, 0.6689], ["Sc", 0.472, 0.1361, 0.7596], ["O", 0.5552, 0.7899, 0.6398], ["Ca", 0.9142, 0.9048, 0.735], ["O", 0.7447, 0.442, 0.9532], ["O", 0.9405, 0.5028, 0.596], ["O", 0.6098, 0.5041, 0.7581], ["O", 0.9236, 0.7621, 0.7835], ["Sc", 0.5358, 0.7857, 0.5774], ["O", 0.2729, 0.9904, 0.5302], ["O", 0.7632, 0.272, 0.4694], ["O", 0.2151, 0.2318, 0.4611], ["O", 0.2838, 0.1147, 0.7726], ["Ca", 0.9336, 0.8138, 0.4998], ["Sc", 0.4669, 0.9825, 0.517], ["O", 0.351, 0.5074, 0.811], ["O", 0.6316, 0.6376, 0.9855], ["O", 0.5972, 0.3082, 0.5839], ["Sc", 0.2989, 0.7551, 0.9472], ["O", 0.8065, 0.3004, 0.7821], ["O", 0.5373, 0.2197, 0.8077], ["O", 0.3552, 0.3707, 0.6198], ["O", 0.0908, 0.0758, 0.8624], ["Ca", 0.1153, 0.8898, 0.8983], ["Sc", 0.0243, 0.2129, 0.8985], ["Ca", 0.312, 0.2104, 0.5621], ["O", 0.0849, 0.4332, 0.5384], ["O", 0.4372, 0.5451, 0.6742], ["O", 0.3793, 0.3701, 0.9825], ["O", 0.6118, 0.1039, 0.8896], ["Ca", 0.5297, 0.4196, 0.817], ["Sc", 0.3359, 0.5021, 0.5733], ["O", 0.132, 0.6045, 0.4329], ["Sc", 0.2528, 0.2975, 0.7415], ["Ca", 0.7325, 0.6964, 0.6627], ["Ca", 0.7844, 0.9232, 0.5879], ["Ca", 0.0853, 0.6653, 0.7458], ["Ca", 0.234, 0.0263, 0.4634], ["O", 0.8855, 0.8807, 0.4299], ["O", 0.755, 0.0505, 0.8095], ["O", 0.3618, 0.3938, 0.4299], ["Ca", 0.8794, 0.388, 0.8393], ["O", 0.4802, 0.5912, 0.5915], ["O", 0.4049, 0.0945, 0.6143], ["O", 0.86, 0.2756, 0.6242], ["O", 0.9171, 0.5759, 0.7008], ["O", 0.2908, 0.7902, 0.893], ["O", 0.28, 0.7312, 0.7665], ["Ca", 0.6161, 0.6479, 0.502], ["O", 0.95, 0.2556, 0.9542], ["O", 0.8758, 0.7583, 0.6181], ["O", 0.7347, 0.4929, 0.5359], ["O", 0.1131, 0.2954, 0.783], ["O", 0.6241, 0.1153, 0.4301], ["O", 0.0711, 0.7465, 0.9537], ["Ca", 0.2681, 0.8993, 0.7295], ["Ca", 0.4187, 0.2031, 0.6713], ["Ca", 0.7812, 0.6439, 0.7541], ["O", 0.2458, 0.5688, 0.9543], ["O", 0.1231, 0.1275, 0.9801], ["O", 0.4628, 0.7922, 0.5195], ["Ca", 0.5584, 0.3358, 0.5111], ["O", 0.0778, 0.8342, 0.71], ["O", 0.2251, 0.2403, 0.6874], ["Sc", 0.3918, 0.6874, 0.6411], ["O", 0.1109, 0.1733, 0.5779], ["Sc", 0.2776, 0.7859, 0.5284], ["O", 0.6538, 0.1529, 0.7287], ["O", 0.4432, 0.9854, 0.4559], ["Sc", 0.5351, 0.4441, 0.6327], ["O", 0.7093, 0.0031, 0.9548], ["O", 0.6831, 0.3796, 0.8645], ["O", 0.892, 0.1076, 0.7015], ["O", 0.867, 0.1809, 0.8723], ["O", 0.0631, 0.3681, 0.6465], ["O", 0.8767, 0.8569, 0.9795], ["O", 0.8841, 0.3012, 0.543], ["O", 0.7559, 0.7264, 0.4654], ["Sc", 0.9069, 0.0172, 0.839], ["Sc", 0.3125, 0.9409, 0.6275], ["Sc", 0.0874, 0.6081, 0.5634], ["O", 0.4901, 0.1521, 0.532], ["Sc", 0.2247, 0.4327, 0.6603], ["O", 0.1336, 0.9691, 0.6236], ["Ca", 0.0615, 0.1544, 0.6571], ["O", 0.5449, 0.5014, 0.4616], ["O", 0.2468, 0.6082, 0.532], ["O", 0.0311, 0.0358, 0.4565], ["Ca", 0.3913, 0.5648, 0.7436], ["Sc", 0.0988, 0.9874, 0.5639], ["O", 0.3662, 0.384, 0.5309], ["O", 0.2613, 0.9424, 0.9548], ["Sc", 0.0196, 0.328, 0.5841], ["O", 0.7225, 0.5132, 0.6258], ["Ca", 0.5064, 0.0203, 0.9375], ["Ca", 0.7633, 0.8344, 0.9123], ["Sc", 0.954, 0.6827, 0.836], ["Sc", 0.6388, 0.349, 0.729], ["Sc", 0.9034, 0.4583, 0.5103], ["Ca", 0.0682, 0.5527, 0.9134], ["O", 0.4341, 0.0258, 0.7106], ["O", 0.2101, 0.5823, 0.6179], ["O", 0.2271, 0.8107, 0.4663], ["O", 0.7358, 0.8094, 0.716], ["Sc", 0.7603, 0.1967, 0.669], ["Sc", 0.7591, 0.3722, 0.5829], ["Sc", 0.8949, 0.4532, 0.6564], ["Sc", 0.7175, 0.531, 0.8995], ["O", 0.8841, 0.5665, 0.8796]]}, "definitions": "The barrier for holes is the channel's valence edge less the insulator's, and that for electrons is the insulator's conduction edge less the channel's. By our own rule, the glass's valence edge passes over one filled level for every 20 anions, which in oxides usually puts it 0.2 to 0.7 eV under the highest, and with nitrogen can put it further. Its conduction edge passes over up to as many empty levels that are spread over fewer than ten atoms.", "run_times": ["r²SCAN and HSE06 on the channel's crystal in our DFT code (8 atoms): 40 s on 16 vCPUs (AMD EPYC).", "melt, quench and vibrations of the glass with PET-MAD, 6 runs (108 atoms): 1,427 to 1,481 s each on 4 vCPUs (Intel Xeon).", "r²SCAN relaxation of the glass in our DFT code, 6 runs (108 atoms): 115 to 456 s each on 16 vCPUs (AMD EPYC).", "levels of the glass in our DFT code, once with HSE06 and twice with dielectric-dependent PBE0, 6 runs (108 atoms): 247 to 586 s each on 16 vCPUs (AMD EPYC, Intel Xeon).", "melt and quench of the insulator on the channel with PET-MAD, 10 runs (230 atoms): 980 to 1,509 s each on 16 vCPUs (AMD EPYC, Intel Xeon).", "r²SCAN relaxation of the stack in our DFT code, 10 runs (230 atoms): 177 to 952 s each on 16 vCPUs (AMD EPYC, Intel Xeon)."]}